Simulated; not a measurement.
{"formula": "K4TlCl5", "space_group": "I4/m", "property": "band gap", "method": {"name": "HSE06, without phonons or spin–orbit coupling, but for the values that name the coupling", "program": "dft", "known_error": "In our tests on ten halides of Tl or Pb, HSE06 without spin–orbit coupling missed the measured gap by 0.3 eV on average, either way."}, "notes": ["The change that spin–orbit coupling makes to the gap is from HSE06 made self-consistent with it.", "In our tests on five halides of Tl or Pb, HSE06's gap with the coupling was 0.4 to 1.0 eV narrower than the measured one.", "Coordinates of k are in the reciprocal axes of the conventional cell."], "structure": {"cell": {"a": 9.902, "c": 6.263}, "sites": [["K", "8h", 0.2003, 0.3973, 0], ["Tl", "2a", 0, 0, 0], ["Cl", "2b", 0, 0, 0.5], ["Cl", "8h", 0.1018, 0.6945, 0]], "relaxed_in": "r²SCAN+rVV10", "starting_structure": "a calculated one from the Alexandria database"}, "values": {"band_gap_eV": 4.98, "gap_type": "indirect, but nearly direct", "valence_top_at": "zone-boundary point k = (0.5, 0.5, 0.5)", "conduction_bottom_at": "zone-boundary point k = (0.5, 0, 0.5)", "least_direct_gap_eV": 5.0, "least_direct_gap_at": "zone-boundary point k = (0.5, 0, 0.5)", "band_gap_with_spin_orbit_eV": 4.48, "gap_type_with_spin_orbit": "direct, or nearly so", "least_direct_gap_with_spin_orbit_eV": 4.48}, "ground_state": {"method": "r²SCAN+rVV10", "program": "dft", "energy_above_hull_meV_per_atom": 7, "band_gap_eV": 4.44, "band_gap_with_spin_orbit_eV": 3.91, "magnetic_order": "none"}, "run_times": {"this_property": ["HSE06 single point with band energies, 2 runs (10 atoms, 3×3×3 k-mesh): 10 s (bands at 2 k-points) and 17 s (bands at 4 k-points) on 16 vCPUs.", "HSE06+SOC single point with band energies (10 atoms, 3×3×3 k-mesh, bands at 2 k-points): 41 s on 16 vCPUs (AMD EPYC).", "Together these used 18 vCPU-minutes."]}}